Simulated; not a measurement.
{"formula": "VO(AsO4)", "space_group": "Pna2_1", "property": "relaxed structure and formation energy", "method": {"name": "r²SCAN", "program": "dft", "known_error": "On oxides and halides in our tests, it missed measured formation enthalpies by 0.07 eV per atom and volumes by 1% on average. Its competing phases and elements may have used any of our builds. Put on one zero, their energies agreed within 0.13 meV per atom in nine of ten, but about one magnetic run in fifty ended in another state."}, "notes": ["A learned potential took the relaxation's first steps, and DFT finished it. No distortion of lower symmetry was looked for, except any that an order of spins or orbitals brings, so the crystal may be unstable against one.", "The hull is built from a list of measured and predicted phases of these elements, in the same method. Most of those were relaxed by a learned potential and then loosely by DFT, which in a few left the potential's cell as it was.", "In our tests the cohesive energies of 22 transition metals missed by 0.4 eV per atom on average, and a compound carries its elements' errors in proportion.", "A label such as O1 counts that element's sites, in the structure's order.", "The formation energy is relative to bcc V, black As (not its usual form) and O₂ molecules.", "In our tests on thirteen oxides of pentavalent V, the gap in r²SCAN was from 13% narrower than the measured one to 30% wider, and more often wider."], "caution": "Some of these results are doubtful; see the notes after them.", "structure": {"cell": {"a": 11.107, "b": 6.471, "c": 5.259}, "sites": [["V", "4a", 0.0592, 0.1643, 0], ["As", "4a", 0.154, 0.4704, 0.4456], ["O", "4a", 0.0147, 0.0412, 0.2507], ["O", "4a", 0.0925, 0.7066, 0.4628], ["O", "4a", 0.102, 0.3, 0.6485], ["O", "4a", 0.1315, 0.3852, 0.138], ["O", "4a", 0.1962, 1.0016, 0.962]], "relaxed_in": "r²SCAN", "before_relaxation": {"source": "a calculated one from the Alexandria database", "space_group": "Pna2_1", "cell": {"a": 11.338, "b": 6.587, "c": 5.296}, "sites": [["V", "4a", 0.0594, 0.163, 0], ["As", "4a", 0.1537, 0.4687, 0.455], ["O", "4a", 0.0133, 0.0377, 0.2576], ["O", "4a", 0.0918, 0.7046, 0.4765], ["O", "4a", 0.1031, 0.295, 0.6599], ["O", "4a", 0.1327, 0.3846, 0.1449], ["O", "4a", 0.1969, 0.9989, 0.9778]]}}, "values": {"formation_energy_eV_per_atom": -1.799, "energy_above_hull_meV_per_atom": 66, "cohesive_energy_eV_per_atom": 4.91, "band_gap_eV": 2.13, "gap_is_direct": false, "least_direct_gap_eV": 2.19, "density_g_per_cm3": 3.62, "volume_Å3_per_atom": 13.5, "magnetic_order": "none", "dimensions_of_bonding": 3, "is_polar": true, "nearest_neighbours_Å": {"V–O": 1.62, "As–O": 1.64}, "neighbours": {"V": "6 O at 1.62 to 2.10 Å [VO₆ octahedron, uneven bonds, angles 78 to 102°]", "As": "4 O (1 at 1.64, 2 at 1.68 and 1 at 1.73 Å) [AsO₄ tetrahedron, angles 103 to 116°]", "O1": "2 V at 1.62 and 2.04 Å (165° apart)", "O2 and O3": "1 As at 1.64 to 1.68 Å and 1 V at 1.89 to 2.10 Å (As–O–V 140 to 159°)", "O4 and O5": "1 As at 1.68 to 1.73 Å and 1 V at 1.79 to 1.86 Å (As–O–V 134 to 152°)"}, "shortest_distances_of_other_pairs_Å": {"V–V": 3.63}, "lowest_mixture_of_other_formulas": [{"formula": "As2O5", "space_group": "P2_12_12_1", "share_of_atoms": 0.5, "formation_energy_eV_per_atom": -1.209, "structure_is_from": "the Materials Project"}, {"formula": "V2O5", "space_group": "P4/n", "share_of_atoms": 0.5, "formation_energy_eV_per_atom": -2.478, "structure_is_from": "our own calculations"}], "energy_above_that_mixture_meV_per_atom": 45}, "measured": ["Measured on VAsO5 (P21/c): volume 11.92 Å³/atom (298 K, diffraction)."], "notes_on_the_results": {"notes": ["Through its 6 O, V shares corners with 2 V (V–O–V 165°) and 4 As. Through its 4 O, As shares corners with 4 V.", "The crystal lies 66 meV per atom above another structure of this formula, one built by analogy with a form of VPO₅, in space group Cc. That structure has a formation energy of −1.864 eV per atom and 12.5 Å³ per atom, and is listed with 14 atoms in its primitive cell. On its own mesh of k-points, that structure's gap is 2.3 eV in r²SCAN.", "The V₂O₅ in the mixture lies 12 meV per atom below a measured form, which is in space group Pmmn (COD 2020756).", "Another structure of this formula, a measured one (COD 2229493) in space group P2_1/c, lies 59 meV per atom below the crystal.", "No moments survive from a start with parallel spins.", "The band gap is indirect, from a point near k = (0, 0.33, 0) to Γ. The least direct gap lies at Γ. Here k is in the reciprocal axes of the conventional cell."]}, "run_times": {"relaxation_and_ground_state": ["The learned potential PET-OMat, first guess at the structure, which DFT may not use (28 atoms): 11 s on 4 vCPUs (Intel Xeon).", "r²SCAN single point (28 atoms, 24 k-points, spin-polarised): 65 s on 4 vCPUs (Intel Xeon).", "r²SCAN single point (28 atoms, 108 k-points): 29 s on 16 vCPUs (Intel Xeon).", "r²SCAN relaxation (28 atoms, 24 k-points, 9 steps): 29 s on 16 vCPUs (Intel Xeon).", "r²SCAN single point with band energies, 2 runs (28 atoms, 24 k-points): 18 s (bands at 18 k-points) and 27 s (bands at 55 k-points) on 16 vCPUs (Intel Xeon).", "Together these used 33 vCPU-minutes."]}}